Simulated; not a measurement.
{"formula": "Y4CoSe3", "space_group": "P2/c", "property": "band gap and magnetic moments under pressure", "method": {"name": "r²SCAN, from cells of slightly less and more volume with the shape and atoms relaxed, at 0 K", "program": "dft", "known_error": "In our tests of r²SCAN on nine mostly stiff crystals without moments, the gap's dE/d ln V was on average 1.0 eV from the measured one and its dE/dP 7 meV per GPa, though a soft crystal's error per GPa can be many times that, and those tests say nothing of a magnet's slopes."}, "notes": ["The remaining notes are on the crystal's structure and ground state.", "r²SCAN can choose the wrong magnetic order, or give one to a crystal that really has none."], "caution": "The crystal's structure or ground state is in some doubt; see the notes after the results.", "structure": {"cell": {"a": 7.192, "b": 8.21, "c": 6.949, "beta": 109.28}, "sites": [["Y", "4g", 0.2221, 0.1142, 0.0023], ["Y", "4g", 0.2311, 0.346, 0.4769], ["Co", "2e", 0, 0.1196, 0.25], ["Se", "2e", 0, 0.6151, 0.25], ["Se", "2f", 0.5, 0.3849, 0.25], ["Se", "2f", 0.5, 0.875, 0.25]], "relaxed_in": "r²SCAN", "starting_structure": "a calculated one from the Alexandria database"}, "values": {"gap_slope_with_pressure_meV_per_GPa": -35.9, "gap_slope_with_log_volume_eV": 2.47, "least_direct_gap_slope_with_log_volume_eV": 2.09, "log_moment_slope_with_log_volume": 1.53, "hydrostatic_bulk_modulus_GPa": 68.7}, "ground_state": {"method": "r²SCAN", "program": "dft", "energy_above_hull_meV_per_atom": 30, "band_gap_eV": 0.19, "magnetic_order": "antiferromagnetic"}, "notes_on_the_results": {"notes": ["With 1% less and more volume (steps of 0.01 in ln V), and the shape and atoms relaxed, in the same magnetic order, the pressure changes by +0.70 and −0.67 GPa, which is a bulk modulus of 68.7 GPa. Each 1% of volume changes a by 0.30%, b by 0.34% and c by 0.35%, and the angles too.", "The r²SCAN gap changes by −25 meV when squeezed and by +25 meV when stretched, so dE/d ln V is 2.47 eV and dE/dP is −35.9 meV per GPa.", "The least direct gap changes by −21 meV when squeezed and by +21 meV when stretched, so its dE/d ln V is 2.09 eV and its dE/dP is −30.4 meV per GPa.", "The integral of the spin density's size, which is 0.41 μB per atom, changes by −1.54% when squeezed and by +1.51% when stretched, so d ln m/d ln V is 1.53.", "The remaining notes are on the crystal's structure and ground state.", "Calculated moments can open a gap as narrow as this crystal's in one that is really a metal, as r²SCAN's do in TaSe₂, though a real gap may also be wider."]}, "run_times": {"this_property": ["r²SCAN relaxation in a fixed cell, 7 runs (32 atoms, 75 k-points, spin-polarised): from 49 s (1 step) to 4.8 min (4 steps) on 16 vCPUs, summing to 20 min.", "r²SCAN single point with band energies, 3 runs (32 atoms, 75 k-points, bands at 70 k-points, spin-polarised): 1.9 to 3.7 min each on 16 vCPUs (Intel Xeon), summing to 7.9 min.", "Together these used 7.5 vCPU-hours."]}}